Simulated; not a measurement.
{"formula": "Ba2GdTaO6", "space_group": "Fm-3m", "property": "magnetic ground state among collinear orders", "method": {"name": "r²SCAN", "program": "dft", "known_error": "On compounds whose moments are Gd's in our tests, it told rightly whether a magnet has a net moment or is an antiferromagnet in 74 of 88, and gave a net moment to 14 of the 68 antiferromagnets. Its competing phases and elements may have used any of our builds. Put on one zero, their energies agreed within 0.13 meV per atom in nine of ten, but about one magnetic run in fifty ended in another state."}, "notes": ["The moments are spins alone, and a site's is that within a sphere whose radius is about 0.4 of its atom's shortest bond.", "The values with spin–orbit coupling rest on a further run, with no atom moved and the spins started along c. All the others leave it out.", "In a wide-gap oxide of Ti, V, Nb, Ta, Mo or W, the gap in r²SCAN is typically 0 to 15% below the measured edge of absorption, by our tests.", "With spin–orbit coupling a gap in r²SCAN is usually too narrow, so it needn't be nearer the real one than the gap without."], "caution": "Some of these results are doubtful; see the notes after them.", "structure": {"cell": {"a": 8.52}, "sites": [["Ba", "8c", 0.25, 0.25, 0.25], ["Gd", "4a", 0, 0, 0], ["Ta", "4b", 0.5, 0.5, 0.5], ["O", "24e", 0.2661, 0, 0]], "relaxed_in": "r²SCAN", "starting_structure": "a calculated one from the Materials Project"}, "values": {"magnetic_order": "ferromagnetic", "kind_of_order_is_decided_in_this_method": false, "net_moment_μB_per_formula_unit": 7.0, "magnetisation_T": 0.53, "site_moments_μB": {"Gd": 6.83}, "with_spin_orbit": {"sizes_of_spin_moments_μB": {"Gd": 6.81}, "net_spin_moment_μB_per_formula_unit": 6.97}, "without_it_on_the_same_k_points": {"sizes_of_spin_moments_μB": {"Gd": 6.83}, "net_spin_moment_μB_per_formula_unit": 7.0}, "list_of_orders": [{"order": "parallel spins", "energy_meV_per_magnetic_atom": 0}, {"order": "spins opposed in half of the Gd–Gd pairs at 6.02 Å", "energy_meV_per_magnetic_atom": 0.1}, {"order": "spins opposed in 2/3 of the Gd–Gd pairs at 6.02 Å", "energy_meV_per_magnetic_atom": 0.1}]}, "ground_state": {"method": "r²SCAN", "program": "dft", "energy_above_hull_meV_per_atom": 0}, "notes_on_the_results": {"notes": ["By their coarse meshes of k-points, the list's energies can be several meV off.", "The lowest orders that were compared lie within 1 meV per magnetic atom of each other, so in this method the crystal would order only below about 10 K, if at all, unless other pairs of spins couple more strongly.", "The magnetic order is undecided, since the lowest states are too close to rank with confidence. One of them has opposed spins and no net moment, and the values are for another.", "This is the lowest state found from three collinear starts. The list's distances and energies, per Gd, are from rougher runs with fewer k-points, on the structure relaxed from parallel spins. With the full k-points, and relaxed only where that promised a gain, the best other state lies 0.1 meV per Gd higher. The gap depends on the order: in r²SCAN and on the same k-points, another state, with opposed spins and no net moment, has a gap that is 0.25 eV wider."]}}